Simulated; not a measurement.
{"formula": "CdCl2", "space_group": "R-3m", "property": "the optical frequencies, with the atoms that move in each", "method": {"name": "lattice dynamics at Γ, starting from the crystal as relaxed in PBE", "program": "our DFT code", "run_in": "PBE", "as_run": ["Our DFT code calculated the vibrations at Γ by perturbation theory in PBE, for the relaxed crystal."], "in_general": "The harmonic frequencies at the zone centre of the primitive cell are calculated in the ground state's own method and magnetic order, for a metal or an insulator. They leave out the longitudinal shift, anharmonicity and the rest of the zone, so they can't show that a crystal is stable. Against 15 or more crystals' measurements, r²SCAN's and HSE06's highest frequency was typically 2 or 3% off, more if soft. Our DFT code gives the force constants, or VASP the forces on displaced atoms, from which our own scripts take them. The scripts impose the crystal's symmetry and the acoustic sum rule, and find the modes."}, "notes": ["Our DFT code calculated the vibrations at Γ by perturbation theory in PBE, for the relaxed crystal."], "structure": {"cell": {"a": 3.908, "c": 20.217}, "sites": [["Cd", "3a", 0, 0, 0], ["Cl", "6c", 0, 0, 0.2624]], "relaxed_in": "PBE", "starting_structure": "a measured one from the Crystallography Open Database"}, "values": {"lowest_optical_vibration_at_Γ_in_cm⁻¹": 115, "highest_vibration_at_Γ_without_the_longitudinal_shift_in_cm⁻¹": 205}, "notes_on_the_results": {"notes": ["Optical vibrations at Γ in cm⁻¹, each with the element that has the largest share of its kinetic energy: 115 (×2, 100% Cl), 137 (×2, 61% Cl), 201 (61% Cl), 205 (100% Cl). In a polar crystal these are the transverse frequencies.", "Each element's frequency in cm⁻¹, if one of its atoms moved in every primitive cell, all in step, with the other atoms held, as a root mean square over sites and directions: Cd 100 and Cl 139. That leaves out the forces between an atom and its own copies, the nearest 3.9 Å away, so an atom that moved alone could be far faster. The root mean square of all the frequencies at Γ, with the three acoustic ones as zero, is 128 cm⁻¹."]}, "run_times": {"this_calculation": ["Our DFT code, PBE DFPT Γ-point phonons with their ground state (3 atoms, 108 k-points): 4 s on 4 vCPUs (Intel Xeon)."]}}